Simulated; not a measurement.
{"formula": "Ni2ZrAl", "space_group": "Fm-3m", "property": "relaxed structure and ground state", "method": {"name": "revPBE+D3", "program": "dft", "in_general": "The crystal is relaxed with density functional theory in a plane-wave PAW code, using revPBE+D3, with spin. That is revPBE, a GGA functional, with the D3(BJ) correction for dispersion forces. DFT starts from a learned potential's guess (PET-MAD or PET-OMat) where that lies near the starting structure, and from the starting structure too where the guess goes far. A few collinear magnetic orders are tried wherever a moment survives, and the relaxation keeps the starting symmetry unless such an order lowers it. All this is at 0 K, for perfectly ordered crystals, without zero-point energy, spin–orbit coupling or a Hubbard U."}, "structure": {"cell": {"a": 6.029}, "sites": [["Ni", "8c", 0.25, 0.25, 0.25], ["Zr", "4a", 0, 0, 0], ["Al", "4b", 0.5, 0.5, 0.5]], "relaxed_in": "revPBE+D3", "starting_structure": "a calculated one from the Materials Project", "before_relaxation": {"space_group": "Fm-3m", "cell": {"a": 6.08}, "sites": [["Ni", "8c", 0.25, 0.25, 0.25], ["Zr", "4a", 0, 0, 0], ["Al", "4b", 0.5, 0.5, 0.5]]}}, "values": {"volume_Å3_per_atom": 13.7, "density_g_per_cm3": 7.14, "formation_energy_eV_per_atom": -0.637, "band_gap_eV": 0.0, "magnetic_order": "none"}, "notes_on_the_results": {"notes": ["Relaxed Ni₂ZrAl: space group Fm-3m, 4 atoms in the primitive cell, 13.70 Å³ per atom, 7.14 g/cm³", "Neighbours: Ni has 4 Al at 2.61 Å, 4 Zr at 2.61 Å and 6 Ni at 3.01 Å. Zr has 8 Ni at 2.61 Å and 6 Al at 3.01 Å. Al has 8 Ni at 2.61 Å and 6 Zr at 3.01 Å.", "Formation energy: −0.637 eV per atom, from ferromagnetic fcc Ni (space group Fm-3m), hcp Zr (space group P6_3/mmc) and fcc Al (space group Fm-3m).", "Magnetism: no moments. No lower state came from starting with parallel or opposed spins.", "Band gap (revPBE+D3): none, so it is a metal. The density of states at the Fermi level, averaged over about 0.1 eV, is 0.81 per eV per atom."]}, "run_times": {"this_calculation": ["revPBE+D3 single point, 15 runs: from 3 s (4 atoms, 8×8×8 k-mesh, light settings) to 8 s (8 atoms, 256 k-points, spin-polarised, light settings) on 4 vCPUs (AMD EPYC), summing to 73 s.", "revPBE+D3 relaxation, 2 runs (4 atoms, 5 steps): 3 s (9×9×9 k-mesh) and 8 s (16×16×16 k-mesh) on 4 vCPUs (AMD EPYC).", "revPBE+D3 single point with band energies (4 atoms, 9×9×9 k-mesh, bands at 145 k-points): 5 s on 4 vCPUs (AMD EPYC).", "s-dftd3, D3 dispersion energies at several volumes (4 atoms): 1 s on 4 vCPUs (AMD EPYC).", "Together these used 6.0 vCPU-minutes."]}}